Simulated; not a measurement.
{"formula": "NbPd6Sb", "space_group": "P4/mmm", "property": "electric field gradients and quadrupole couplings", "method": {"name": "r²SCAN", "program": "our DFT code", "known_error": "In our tests on 74 crystals, 83 quadrupole couplings of various elements lay typically 10% from the measured ones, and within 25% four times in five, though small ones can be far off."}, "notes": ["The gradients are for atoms at rest. Vzz is the tensor's principal value of largest size. A coupling is the size of eQVzz/h, for the isotope's tabulated quadrupole moment Q (Stone, IAEA, INDC(NDS)-0833, 2021). A site's number counts its element's sites in the structure's order.", "Spin–orbit coupling is left out, which can move the gradients at and beside Sb. In our tests it moved some heavy elements' by next to nothing, and Bi's in Bi₂Se₃ by over half."], "caution": "Some of these results are doubtful; see the notes after them.", "structure": {"cell": {"a": 3.97, "c": 8.034}, "sites": [["Nb", "1a", 0, 0, 0], ["Pd", "1c", 0.5, 0.5, 0], ["Pd", "1d", 0.5, 0.5, 0.5], ["Pd", "4i", 0, 0.5, 0.2362], ["Sb", "1b", 0, 0, 0.5]], "relaxed_in": "r²SCAN", "starting_structure": "a calculated one from the Alexandria database"}, "values": {"sites": {"Nb": {"Vzz_1e21_V_per_m2": 0.28, "asymmetry": 0.0, "isotope": "93Nb", "quadrupole_coupling_size_MHz": 2.2, "highest_NQR_line_MHz": 0.367}, "Pd1": {"Vzz_1e21_V_per_m2": -9.36, "asymmetry": 0.0, "isotope": "105Pd", "quadrupole_coupling_size_MHz": 149, "highest_NQR_line_MHz": 44.8}, "Pd2": {"Vzz_1e21_V_per_m2": -8.28, "asymmetry": 0.0, "isotope": "105Pd", "quadrupole_coupling_size_MHz": 132, "highest_NQR_line_MHz": 39.7}, "Pd3": {"Vzz_1e21_V_per_m2": -8.39, "asymmetry": 0.26, "isotope": "105Pd", "quadrupole_coupling_size_MHz": 134, "highest_NQR_line_MHz": 39.6}, "Sb": {"Vzz_1e21_V_per_m2": 1.26, "asymmetry": 0.0, "Vzz_axis": "along c", "isotope": "121Sb", "quadrupole_coupling_size_MHz": 16.6, "highest_NQR_line_MHz": 4.98}}}, "ground_state": {"method": "r²SCAN", "program": "our DFT code", "energy_above_hull_meV_per_atom": 50, "magnetic_order": "none"}, "notes_on_the_results": {"notes": ["At Sb, a coarser mesh of k-points changes the gradient by 10%.", "By Löwdin's projections, Sb's p orbital along the axis of Vzz holds 1.14 electrons, and the two across it 1.12 each on average. These counts move charge from anions to cations, so they compare only between sites with like neighbours, and to about 0.03 electron. In our tests an imbalance of under 0.2 electron followed the gradient poorly.", "The gradient at Pd1, Pd2 and Pd3 is what is left of large parts that cancel. In our repeats of gradients over 0.3 × 10²¹ V/m² that passed our other checks, our DFT code's and VASP's sizes differed by over a quarter at 3 of 36 sites of Pd and 12 of 55 of Pt.", "At Nb, Pd1, Pd2 and Pd3, a coarser mesh of k-points may change the gradient by up to a quarter, or by 0.04 × 10²¹ V/m² where it is small."]}, "run_times": {"this_property": ["Our DFT code, r²SCAN single point with electric field gradients (8 atoms, 3,150 k-points): 15 s on 16 vCPUs (AMD EPYC).", "Our DFT code, r²SCAN single point with electric field gradients (8 atoms, 1,440 k-points): 32 s on 4 vCPUs (AMD EPYC).", "Our DFT code, r²SCAN single point (8 atoms, 648 k-points): 26 s on 4 vCPUs (AMD EPYC).", "Together these used 7.9 vCPU-minutes."]}}